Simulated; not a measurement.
{"formula": "Ba(PF6)F", "space_group": "P-1", "property": "large polarons", "method": {"name": "r²SCAN, by Fröhlich's model and Feynman's solution of it, from the band masses, the Born charges and the vibrations at Γ", "program": "dft", "known_error": "In our tests on six simple semiconductors and halides, the electrons' coupling lay within 20% of the value that follows from measurements in five (listed by Devreese, arXiv:cond-mat/0004497) and was half of it in CuCl (whose measured phonon we took from memory), and holes, edges of d or f bands and compounds of Pb, Bi or Po weren't tested."}, "notes": ["Masses are in electron masses, at the polar phonons' energy from each band edge, and α is the Fröhlich coupling. The model leaves out short-range forces, which can trap a carrier whatever its α.", "The remaining notes are on the crystal's structure and ground state.", "The gap of a halide in r²SCAN is typically 25 to 35% too narrow, by our tests."], "values": {"electron_frohlich_coupling": 5.73, "electron_polaron_binding_meV": null, "electron_polaron_mass_m_e": null, "hole_frohlich_coupling": 27.7, "hole_polaron_binding_meV": null, "hole_polaron_mass_m_e": null, "mean_longitudinal_polar_phonon_meV": 35}, "structure": {"cell": {"a": 4.705, "b": 7.306, "c": 7.516, "alpha": 106.23, "beta": 102.12, "gamma": 90.3}, "sites": [["Ba", "2i", 0.1691, 0.3317, 0.2772], ["P", "2i", 0.3576, 0.1907, 0.7951], ["F", "2i", 0.1096, 0.0691, 0.8459], ["F", "2i", 0.1492, 0.1808, 0.5941], ["F", "2i", 0.2149, 0.386, 0.8942], ["F", "2i", 0.2837, 0.5905, 0.5946], ["F", "2i", 0.3951, 0.6865, 0.2478], ["F", "2i", 0.4367, 0.7954, 0.9973], ["F", "2i", 0.5048, 0.0045, 0.2964]], "relaxed_in": "r²SCAN", "starting_structure": "a guess, made by putting other elements into another crystal's structure, and relaxing or resizing it with learned potentials"}, "ground_state": {"method": "r²SCAN", "program": "dft", "energy_above_hull_meV_per_atom": 0, "magnetic_order": "none"}, "notes_on_the_results": {"notes": ["ε∞ is 2.10 and ε₀ is 7.04, and 1/ε∞ − 1/ε₀, as a mean over directions, is 0.333. The longitudinal polar modes that screen most lie between 11 and 112 meV. One mean stands for them only roughly.", "Electrons, at Γ: the conductivity mass is 0.62, and α uses ⟨√m⟩² = 0.62. Summed over the polar modes, α is 5.73, and with a mean phonon of 34 meV the length √(ħ/2mω) is 13.4 Å. The polaron is bound by 219 meV, and its mass is 3.6. The polaron's binding and mass count as no value, since so strongly coupled a carrier may well trap itself and hop, which a large polaron's model doesn't describe.", "Holes, at Γ: the conductivity mass is 3.7, and α uses ⟨√m⟩² = 15. Summed over the polar modes, α is 27.68, and with a mean phonon of 35 meV the length √(ħ/2mω) is 2.7 Å. The polaron is bound by 2920 meV, and its mass is 260000. With the band's anisotropy, the coupling adds to the polaron's mass, to first order, as α = 59.64 would in a round band. By direction and band, the masses run from about 1.2 to 560 or more, so one mass stands for them only roughly. The polaron's binding and mass count as no value, since so strongly coupled a carrier may well trap itself and hop, which a large polaron's model doesn't describe. Many carriers would lie further from the edge than the band was followed, so the conductivity mass and the polaron's mass are rough.", "Each band within 0.12 eV of an edge is calculated out to 0.4 Å⁻¹ from it, and interpolated smoothly between the calculated directions. The conductivity mass is from the carriers' mean squared speed in those bands, by Boltzmann's weights. Their kT is set to two fifths of the phonons' energy, so that a parabolic band's current would be carried at that energy.", "For the coupling and the range of masses, a band is taken as a parabola in each direction, which understates α and the polaron's mass where it flattens further out. Where it doesn't reach the phonons' energy, the parabola is fitted where it comes nearest to that, and is rough. In the coupling, a split-off band counts by its Boltzmann factor at 300 K, or is left out if it's over 0.04 eV away and flat in some direction. A polaron's mass is the conductivity mass times the factor that Feynman's whole solution gives for the ellipsoid that best fits its band."]}, "run_times": {"this_property": ["r²SCAN DFPT Γ-point phonons, permittivity and Born charges with their ground state (18 atoms, 45 k-points, further k-points of its own for the field's response): 32 s on 16 vCPUs (AMD EPYC).", "r²SCAN single point with band energies (18 atoms, 45 k-points, bands at 189 k-points): 13 s on 16 vCPUs (AMD EPYC).", "r²SCAN single point with band energies (18 atoms, 45 k-points, bands at 190 k-points): 32 s on 4 vCPUs (Intel Xeon).", "Together these used 14 vCPU-minutes."]}}